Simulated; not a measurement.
{"formula": "Cu3NbSe2S2", "space_group": "Cmm2", "property": "point defect", "of": {"defect": "W on Nb's site"}, "method": {"name": "r²SCAN supercell at one k-point, searched from several starting structures in PBEsol, corrected for its size, and set against HSE06's band edges", "program": "VASP 6.6.1, with our DFT code for the band edges and the permittivity, and pydefect 0.10.1 for the correction"}, "notes": ["Charges from +1 to −1 were calculated, in a supercell of 48 atoms whose images lie 9.8 Å apart. There, at one mean-value k-point, away from Γ, VASP relaxed eleven defect structures with PBEsol, and then, with r²SCAN, the best at each charge that the defect held. A relaxation stops, often at its first step in the second functional, once it is predicted to gain under 4 meV more in the first or 8 meV in the second, and that gain is counted. One that runs out of steps may have up to 50 meV left. The size correction (after Kumagai and Oba) uses a static permittivity of 6.8 to 6.9 by axis.", "Where W has a partly filled d or f shell, its levels are less sure, since r²SCAN misplaces such a shell.", "Only the nearest neighbours are listed, so longer bonds may be left out.", "The remaining notes are on the crystal's structure and ground state.", "r²SCAN puts Cu's and Ag's filled d levels too high, so such a compound's gap is typically 0.6 to 1.1 eV too narrow, and can close."], "caution": "Some of these results are doubtful; see the notes after them.", "values": {"host_band_gap_eV": 2.32, "stable_charges": [1, 0], "further_charges_may_be_stable": true, "transition_levels": [{"charges": "+1/0", "above_valence_band_eV": null, "below_conduction_band_eV": null}], "formation_energy_with_fermi_level_at_valence_band_top_eV": {"+1": -0.69, "0": null, "-1": 3.13}, "formation_energy_with_fermi_level_in_mid_gap_eV": 0.47, "growth_for_these_energies": {"favours_the_defect": "most", "chemical_potentials_from_elements_at_0_K_eV": {"W": -1.32, "Nb": -2.97}, "in_equilibrium_with": ["solid Cu₃Se₂ from the Materials Project", "solid WS₂ from the Materials Project"]}, "unpaired_electrons": {"+1": 0, "0": 1}}, "structure": {"cell": {"a": 7.763, "b": 8.004, "c": 5.568}, "sites": [["Cu", "2a", 0, 0, 0], ["Cu", "4c", 0.25, 0.25, 0.4815], ["Nb", "2a", 0, 0, 0.4952], ["Se", "4d", 0.2585, 0, 0.7445], ["S", "4e", 0, 0.2344, 0.2519]], "relaxed_in": "r²SCAN", "starting_structure": "a calculated one from the Materials Project"}, "ground_state": {"method": "r²SCAN", "program": "our DFT code", "energy_above_hull_meV_per_atom": 0, "magnetic_order": "none"}, "notes_on_the_results": {"notes": ["Aligned by the mean electrostatic potential, HSE06's valence-band top lies 0.52 eV below r²SCAN's, and its conduction-band bottom 0.17 eV above r²SCAN's, whose gap is 1.63 eV with the supercell's settings. Unless it is said below, a deep level stays put while those edges move, so its depth changes by that edge's shift.", "It isn't known whether the defect can turn negative.", "At a charge of +1, it has 2 S at 2.25 Å, 2 Se at 2.38 Å and 6 Cu at 2.73 to 2.79 Å, where Nb had 2 S at 2.31 Å, 2 Se at 2.44 Å and 6 Cu at 2.76 to 2.81 Å. At a charge of 0 the defect has the localised electron. 50% of its orbital is on one W. The W's 2 bonds to S, of 2.25 Å, lengthen by 0.04 Å, and its 2 bonds to Se, of 2.38 Å, lengthen by 0.03 Å.", "The following capture's numbers are only for information, and aren't settled, since the energy of one of its two charges isn't. At a charge of 0 the defect can capture a hole from the valence-band top, which frees 1.46 eV. The atoms then move, by 0.7 amu^½ Å in mass-weighted distance, and give 0.05 eV to phonons, so the emission peaks at 1.41 eV. They relax too little within the cell for the phonons' energy to be told from noise, but by a classical estimate the band is 0.12 eV wide at half its height at 300 K. As it came, that energy is 41 meV, for a Huang–Rhys factor of 1.2, which is only for information. The two states' parabolas cross 9.8 eV up, which is the classical barrier to capture without light. Any error in HSE06's gap passes into these energies.", "At a charge of 0 the electron is loosely trapped. In our tests such ones came out up to 1.1 eV deeper than in HSE06, so that charge's energy and levels aren't settled.", "These numbers aren't settled, and are only for information. With the Fermi level at the valence-band top, the formation energy came out at 0.77 eV at a charge of 0. A localised carrier's energy is from an orbital of the distorted cell without it, and moves with its band edge from r²SCAN to HSE06. Counted from the valence-band top, the runs put the level (+1/0) at 1.46 eV.", "With the Fermi level less than 0.69 eV above the valence-band top its energy is below zero, so it would form until it had pushed the Fermi level back."], "on_the_method": {"known_error": "Twenty donors' levels were 0.15 eV from measured ones on average, but the seven deeper than 0.1 eV were 0.4 off and the worst 1.4; formation energies were 0.5 eV off for Schottky and Frenkel pairs, nearly all in halides, and a like calculation of neutral oxygen vacancies was 0.8 eV off."}}, "run_times": {"this_property": ["Our DFT code, r²SCAN single point (8 atoms, 48 k-points): 9 s on 4 vCPUs (AMD EPYC).", "Our DFT code, HSE06 single point with band energies (8 atoms, 54 k-points, bands at 7 k-points): 76 s on 16 vCPUs (AMD EPYC).", "Our DFT code, r²SCAN single point with band energies (8 atoms, 108 k-points, bands at 4 k-points): 10 s on 4 vCPUs (AMD EPYC).", "Our DFT code, r²SCAN DFPT Γ-point phonons, permittivity and Born charges with their ground state (8 atoms, 96 k-points, further k-points of its own for the field's response): 42 s on 16 vCPUs (AMD EPYC).", "pydefect, finite-size charge corrections, 17 runs: 2 to 4 s each on 4 vCPUs, summing to 38 s.", "Its runs, timed or not, include those on the perfect crystal, and any on an element, but not those behind its hull of competing phases."]}}